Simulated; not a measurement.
{"formula": "SrLa5Bi6", "space_group": "C2/m", "property": "Bader charges", "method": {"name": "r²SCAN+rVV10, with Bader's analysis of the density", "program": "our DFT code", "known_error": "In our tests on over 100 crystals, our DFT code's and VASP's mean charges of an element differed by 0.01 e in the median, and by about 0.3 e at most, in perchlorates, where our DFT code's match a calculation with all the electrons."}, "notes": ["A Bader charge is not an oxidation state: in a salt it's usually smaller, and in an alloy it also counts how the atoms share the space.", "Our own script averages the atoms' charges, and gives any maximum of the density on a bond between two like atoms of a non-metal or metalloid to those atoms.", "Electrons between the atoms, as in an electride, count as an atom's unless the density has a maximum there.", "The values leave out spin–orbit coupling."], "values": {"mean_charges_e": {"Sr": 1.38, "La": 1.55, "Bi": -1.52}, "mean_basin_volumes_Å3": {"Sr": 21.1, "La": 25.4, "Bi": 48.9}}, "structure": {"cell": {"a": 8.144, "b": 14.103, "c": 8.145, "beta": 109.47}, "sites": [["Sr", "2a", 0, 0, 0], ["La", "2d", 0, 0.5, 0.5], ["La", "4g", 0, 0.3327, 0], ["La", "4h", 0, 0.1647, 0.5], ["Bi", "4i", 0.2555, 0, 0.7477], ["Bi", "8j", 0.2456, 0.3303, 0.7468]], "relaxed_in": "r²SCAN+rVV10", "starting_structure": "a calculated one from the Alexandria database"}, "ground_state": {"method": "r²SCAN+rVV10", "program": "our DFT code", "energy_above_hull_meV_per_atom": 32, "magnetic_order": "none"}, "notes_on_the_results": {"notes": ["The remaining notes are on the crystal's structure and ground state.", "Spin–orbit coupling takes the ground state's density of states at the Fermi level from 0.39 to 0.26 per eV per atom."]}, "run_times": {"this_property": ["Our DFT code, r²SCAN+rVV10 single point with Bader charges (12 atoms, 6×6×6 k-mesh): 36 s on 16 vCPUs (AMD EPYC)."]}}